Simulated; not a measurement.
{"formula": "LiHg3", "space_group": "P6_3/mmc", "property": "optical response and colour of a metal", "method": {"name": "r²SCAN", "program": "dft", "known_error": "In our tests on 21 metals, its reflectance near 633 nm missed the measured one by 4 percentage points in the median, but by 19 to 28 in copper, TiN and AuAl₂, and in an earlier test by 38 in VN."}, "notes": ["The spectrum is that of independent particles, without local fields or spin–orbit coupling. The free electrons' damping isn't calculated, but taken as 0.1 eV. The transitions between bands are smeared by 0.1 eV, and their lifetimes, which would smooth peaks and dips, are left out.", "A reflectance is a flat surface's at normal incidence, and the colour is that of its mirror reflection in daylight. They and ε are means over polarisations. The film is free-standing and has that mean ε, and the sunlight is AM1.5G. The sphere is far smaller than the wavelength, and a value for a range is a mean over photon energy. The dip is the lowest clear local minimum from 390 to 750 nm, and its place is only rough.", "The lowest plasmon is taken as the first energy at which ε₁ rises through zero with an ε₂ under 2, or under 5 if that zero is sharp. The strongest peak of energy loss can lie far higher."], "caution": "The crystal's structure or ground state is in some doubt; see the notes after the results.", "structure": {"cell": {"a": 6.415, "c": 4.824}, "sites": [["Li", "2c", "1/3", "2/3", 0.25], ["Hg", "6h", 0.8285, 0.657, 0.25]], "relaxed_in": "r²SCAN", "starting_structure": "a calculated one from the Materials Project"}, "values": {"unscreened_plasma_energy_of_free_electrons_eV": 6.57, "least_unscreened_plasma_energy_over_polarisations_eV": 6.08, "polarisation_of_plasmon_and_onset": "along c", "lowest_plasmon_eV": 7.27, "interband_onset_eV": null, "reflectance_percent": {"450 nm": 75, "550 nm": 77, "633 nm": 72, "650 nm": 71}, "permittivity_at_633_nm": {"ε1": -18, "ε2": 29}, "dip_in_reflectance": {"wavelength_nm": 690, "reflectance_percent": 70}, "interband_ε2": {"0.5 eV": 64, "0.75 eV": 44, "1 eV": 28, "1.25 eV": 26, "1.5 eV": 32, "2 eV": 27, "3 eV": 8.2, "5 eV": 2.2}, "plasmonic_quality_−ε1/ε2_at_633_nm": 0.62, "colour_CIELAB": {"L*": 90, "a*": -1, "b*": 0, "C*": 1}, "sunlight_absorbed_by_an_opaque_piece_percent": 25, "daylight_through_a_10_nm_film_percent": 17, "width_of_hyperbolic_range_eV": 0.0, "absorption_of_a_small_sphere_in_water_um2_per_um3": {"400 to 700 nm": 11, "700 to 1350 nm": 3.6}, "mean_interband_ε2_from_800_to_2500_nm": 36}, "ground_state": {"method": "r²SCAN", "program": "dft", "energy_above_hull_meV_per_atom": 7, "magnetic_order": "none"}, "notes_on_the_results": {"notes": ["The DFT code found the electrons' ground state again for the spectrum, with its own PAW datasets, at the structure that an earlier build had relaxed. The spectrum's ε₁ includes, at each photon energy, the part from the empty bands above those that are summed, and from the atoms' cores where their datasets allow that.", "The free electrons' plasma energy is 6.57 eV (6.1 across c and 7.5 along c). The plasmon is given for light polarised along c, where the crystal conducts best. With the transitions between bands, the lowest plasmon lies at 7.27 eV, where that polarisation's ε₁ rises through zero and ε₂, with the free electrons' part, is 1.6. By axis, the lowest plasmons are: 7.90 eV across c and 7.27 eV along c.", "Up to 8 eV, the mean ε₂ of the transitions between bands has a local peak of 32 at 1.6 eV. For light polarised along c, the ε₂ of the transitions between bands is already over 1 at 0.3 eV, the lowest energy that is looked at, so no onset is given. A clear window, in which it stays under 1 just above the plasmon, is looked for only where the plasmon lies under 5 eV.", "At 633 nm, depending on the polarisation, it reflects 73% across c and 70% along c, a contrast of 3 points.", "The absorption of a small sphere of it in water has no strong, clear peak between 0.5 and 5 eV, but rises to 232 μm² per μm³ by 5 eV. The sphere's plasmon needs ε₁ near −3.5 and a small ε₂.", "From 7.28 eV to 7.39 eV, ε₁ is negative for one polarisation and positive for another. But to count as hyperbolic it has to be larger in size than ε₂ in both, and no such range is 0.05 eV wide. Within that stretch it comes nearest at 7.35 eV, where ε is −0.03 + 1.6i across c and 0.01 + 1.7i along c.", "ε₁ only grazes zero at the plasmon of 7.27 eV, so a small change in ε₁ would remove that crossing. At energies just above the plasmon it stays under 0.01, and it turns negative again at 7.40 eV. Its widest positive stretch after that is from 7.85 eV to the spectrum's end, at 21.17 eV.", "The remaining notes are on the crystal's structure and ground state.", "Learned potentials relaxed some other structures of this formula and put them higher, and DFT didn't calculate them, so one may still be lower."]}, "run_times": {"this_property": ["r²SCAN single point with independent-particle optics (8 atoms, 441 k-points, 50 empty bands, k·p interpolation between the k-points): 31 s on 16 vCPUs (Intel Xeon)."]}}